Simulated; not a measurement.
{"formula": "FrBrCl", "space_group": "I4/mmm", "property": "refractive index and optical absorption", "method": {"name": "r²SCAN+rVV10 by independent particles, moved to HSE06's gap, without excitons, local fields, phonons or spin–orbit coupling", "program": "dft", "known_error": "In our tests on 54 crystals with direct gaps over 1.2 eV, it missed the refractive index measured below the gap by 3% on average, while Abbe numbers were about a quarter too high, and absorption near the edge was often only half the measured."}, "notes": ["Local fields, which are strong in a molecule or a molecular ion, would lower the index most along its bonds, and can halve the birefringence.", "The onsets share the error of HSE06's gap. In our tests on 150 semiconductors to which it gave 1 to 4 eV, HSE06 missed the measured gap by 0.3 eV on average, and was up to about 1 eV too narrow in ionic ones.", "Coordinates of k are in the reciprocal axes of the conventional cell.", "The remaining notes are on the crystal's structure and ground state.", "Nearly all the compounds of Fr from which the hull is built are copies of like elements' compounds, so a missing competing phase is likelier than usual.", "The gap of a halide in r²SCAN+rVV10 is typically 25 to 35% too narrow, by our tests."], "structure": {"cell": {"a": 4.824, "c": 21.459}, "sites": [["Fr", "4e", 0, 0, 0.1498], ["Br", "4e", 0, 0, 0.4429], ["Cl", "4e", 0, 0, 0.3113]], "relaxed_in": "r²SCAN+rVV10", "starting_structure": "a guess, made by putting other elements into another crystal's structure, with its cell estimated from like compounds, by learned potentials and a fit to DFT's volumes"}, "values": {"refractive_index_at_long_wavelengths": 1.89, "electronic_permittivity": 3.75, "refractive_index_at_589_nm": 2.03, "refractive_index_at_589_nm_by_polarisation": {"across c": 1.63, "along c": 2.84}, "birefringence_at_long_wavelengths": 0.847, "birefringence_at_589_nm": 1.21, "abbe_number": 7.0, "onset_of_direct_absorption_at_1_per_μm_eV": 3.29, "onset_above_band_gap_eV": 0.0, "onset_of_direct_absorption_at_10_per_μm_eV": 3.33, "direct_absorption_at_589_nm_per_μm": 0, "efficiency_of_an_ideal_solar_cell_0.5_μm_thick_by_direct_absorption_percent": 2.3}, "ground_state": {"method": "r²SCAN+rVV10", "program": "dft", "energy_above_hull_meV_per_atom": 23, "magnetic_order": "none"}, "notes_on_the_results": {"notes": ["Every transition is moved up by 0.64 eV, which makes the least direct gap 3.29 eV, as in HSE06. That is also its band gap.", "The transition across r²SCAN+rVV10's least direct gap, at the zone-boundary point k = (0, 0, 1), is allowed: its Kane energy 2|p|²/m is 4.28 eV, as a mean over polarisations (0.00 across c and 13 along c).", "Some polarisation reaches 1 per μm at 3.29 eV, and at 3.58 eV all of them do, a spread of 0.28 eV. By axis, it is first reached at 3.58 eV across c and 3.29 eV along c.", "Up to 10 eV, the mean ε₂, smoothed by 0.1 eV, has peaks of 19 at 3.6 eV, 1.6 at 7.5 eV and 3.2 at 8.5 eV.", "The mean indices, the absorption, its onsets and the efficiency are from n and k averaged over the three principal polarisations, whose permittivities are the eigenvalues of the complex tensor. The electronic permittivity is the mean of those eigenvalues in the static limit, and so needn't be the mean index squared.", "At photon energies where a polarisation has a negative ε₁ and an ε₂ under 0.05, it reflects light and hardly absorbs it, so its k counts as zero in the absorption, the onsets and the efficiency.", "The remaining notes are on the crystal's structure and ground state.", "The crystal's relaxation began in space group C2/m with 6 atoms in the primitive cell, and ended within 0.03 Å of the higher symmetry of space group I4/mmm."]}, "run_times": {"this_property": ["HSE06 single point with band energies (6 atoms, 60 k-points, bands at 4 k-points): 36 s on 16 vCPUs (Intel Xeon).", "r²SCAN+rVV10 single point with independent-particle optics, 2 runs (6 atoms, 64 k-points): 47 s (1 k-point for the optics, 17 empty bands) and 8.0 min (42 empty bands, k·p interpolation between the k-points) on 4 vCPUs (Intel Xeon).", "Together these used 45 vCPU-minutes."]}}